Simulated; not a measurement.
{"formula": "CsTmZnSe3", "space_group": "Cmcm", "property": "self-trapping of a carrier as a small polaron", "of": {"carrier": "electron"}, "method": {"name": "r²SCAN+rVV10 supercell at one k-point, searched from several distortions in PBEsol, with the carrier's self-interaction avoided by taking its energy from an orbital of the distorted, neutral cell and its forces from a run with a twentieth of it", "program": "VASP 6.6.1, with our DFT code for the permittivities", "known_error": "In 34 cases in oxides and halides, of which only three were free holes, it agreed with measurement on whether a carrier traps itself."}, "notes": ["A starting distortion around a single atom was calculated for Tm, and for no other element. The 4f shell of Tm is frozen, so the electron can't go into it here. If it does in the real crystal, it is trapped more deeply.", "Only a few of the crystal's bonds and sites were distorted, so a trap elsewhere isn't ruled out.", "The remaining notes are on the crystal's structure and ground state.", "Tm is calculated as trivalent, with its 4f electrons held in the core, so their moment and levels are left out. Its PAW file is pslibrary's, regenerated with an added f projector that was set by agreement with VASP.", "Tm's empty 4f level may really lie below the conduction band, and narrow the gap.", "The gap in r²SCAN+rVV10 is usually too narrow, unless a real 4f level lies inside it."], "values": {"trapping_energy_eV": 0.0}, "structure": {"cell": {"a": 4.08, "b": 15.806, "c": 10.761}, "sites": [["Cs", "4c", 0, 0.2583, 0.25], ["Tm", "4a", 0, 0, 0], ["Zn", "4c", 0, 0.5407, 0.25], ["Se", "4c", 0, 0.946, 0.25], ["Se", "8f", 0, 0.3822, 0.5556]], "relaxed_in": "r²SCAN+rVV10", "starting_structure": "a measured one from the Crystallography Open Database"}, "ground_state": {"method": "r²SCAN+rVV10", "program": "our DFT code", "energy_above_hull_meV_per_atom": 0, "magnetic_order_without_4f_moments": "none"}, "notes_on_the_results": {"notes": ["The supercell has 48 atoms, and its images lie 10.0 Å apart. In that cell, at one mean-value k-point, away from Γ, VASP relaxed two starting distortions with PBEsol, in which none bound the electron, and then the likeliest of them with r²SCAN+rVV10. In r²SCAN+rVV10, at that k-point, the undistorted cell's lowest empty orbital is 73% on Tm, 14% on Se and 9% on Zn, counting only what lies within spheres about the atoms, which would miss much of it if it is s-like.", "No self-trapped electron was found. From the likeliest starting structure it spread too far to count as localised in both functionals, even when the forces that it exerts on the atoms were artificially increased. So the trapping energy is given as 0. A large polaron, wider than the cell, isn't ruled out."]}, "run_times": {"this_property": ["Our DFT code, r²SCAN single point, 2 runs (12 atoms): 14 s (48 k-points) and 20 s (120 k-points) on 4 vCPUs (Intel Xeon).", "Our DFT code, r²SCAN single point with band energies (12 atoms, 48 k-points, bands at 52 k-points): 13 s on 16 vCPUs (Intel Xeon).", "Our DFT code, r²SCAN single point with band energies (12 atoms, 48 k-points, bands at 8 k-points): 13 s on 4 vCPUs (Intel Xeon).", "Our DFT code, r²SCAN DFPT Γ-point phonons, permittivity and Born charges with their ground state (12 atoms, 81 k-points, 768-point k-mesh for the field's response in a reduced basis): 26 min on 16 vCPUs (Intel Xeon).", "pydefect, finite-size charge corrections: 3 s on 4 vCPUs (AMD EPYC)."]}}